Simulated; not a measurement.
{"formula": "La2Y3Ga4", "space_group": "P2_1/c", "property": "magnetic ground state among collinear orders", "method": {"name": "r²SCAN", "program": "dft", "known_error": "On metals with no moment on V to Ni or in an f shell in our tests, it told rightly whether a magnet has a net moment or is an antiferromagnet in 4 of 7, gave moments to 7 of 18 that have no magnetic order, and made weak magnets' moments several times too large. Its competing phases and elements may have used any of our builds. Put on one zero, their energies agreed within 0.13 meV per atom in nine of ten, but about one magnetic run in fifty ended in another state."}, "structure": {"cell": {"a": 8.078, "b": 8.063, "c": 7.732, "beta": 106.88}, "sites": [["La", "4e", 0.3053, 0.1793, 0.4209], ["Y", "2a", 0, 0, 0], ["Y", "4e", 0.2563, 0.6763, 0.2499], ["Ga", "4e", 0.0021, 0.1153, 0.6212], ["Ga", "4e", 0.4207, 0.5314, 0.6268]], "relaxed_in": "r²SCAN", "starting_structure": "a calculated one from the Alexandria database"}, "values": {"magnetic_order": "none", "kind_of_order_is_decided_in_this_method": true, "net_moment_μB_per_formula_unit": 0.0}, "ground_state": {"method": "r²SCAN", "program": "dft", "energy_above_hull_meV_per_atom": 0}, "notes_on_the_results": {"notes": ["No lower state came from starting with parallel spins."]}}